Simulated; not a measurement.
{"formula": "BaSi4O9", "space_group": "P-6c2", "property": "phonon spectrum", "method": {"name": "harmonic phonons by finite displacements in r²SCAN", "program": "The DFT code for the forces and phonopy 4.13 for the interpolation, with our own scripts for the force constants and sums", "known_error": "In our tests of r²SCAN on insulators without moments, the highest optical frequency at Γ, without any longitudinal shift, was typically 1.3% from the measured one (91 crystals) and the entropy at 298 K 1.2% (62), with nine in ten within about 6 and 4%, but one soft polar mode was 30% too low."}, "notes": ["The force constants are from frozen waves at 4 distinct wavevectors, on a superlattice that is at least 13 Å across.", "The LO–TO splitting is from Born charges and ε∞ found by perturbation theory with r²SCAN.", "The sums over the modes are given whether or not the crystal survives to each temperature, and leave out anharmonicity and thermal expansion.", "An instability between the calculated wavevectors could be missed, as could a weak one to a uniform strain.", "The Debye temperature is that of a Debye spectrum with the same mean frequency, and can lie far from the usual one, which rests on the sound waves.", "The dispersion's lines are in the reciprocal axes of the conventional cell, and run from Γ up to the wave that doubles the primitive cell. A point with * is interpolated, which is least sure for the lowest branches, and can make a real mode imaginary. At ζ = 0 the longitudinal modes have their shift for that direction.", "The remaining notes are on the crystal's structure and ground state.", "The gap in r²SCAN is typically 20 to 30% too narrow, by our tests."], "structure": {"cell": {"a": 6.511, "c": 9.376}, "sites": [["Ba", "2a", 0, 0, 0], ["Si", "2c", "1/3", "2/3", 0], ["Si", "6k", 0.4544, 0.0328, 0.25], ["O", "6k", 0.4024, 0.2567, 0.25], ["O", "12l", 0.1102, 0.4395, 0.107]], "relaxed_in": "r²SCAN", "starting_structure": "a calculated one from the Materials Project"}, "values": {"has_imaginary_modes": false, "highest_frequency_cm-1": 1177, "optical_frequencies_at_gamma_cm-1": [78, 84, 84, 86, 110, 110, 121, 121, 172, 172, 173, 208, 208, 222, 225, 238, 238, 256, 256, 278, 278, 295, 303, 303, 306, 306, 346, 367, 387, 392, 401, 401, 416, 416, 436, 457, 457, 462, 462, 464, 477, 477, 490, 490, 497, 519, 519, 564, 568, 568, 571, 580, 583, 627, 635, 635, 646, 647, 716, 747, 747, 763, 763, 939, 939, 960, 963, 980, 980, 991, 991, 998, 1021, 1021, 1033, 1033, 1043, 1043, 1045, 1097, 1177], "frequencies_at_zone_boundary_cm-1": {"M": [38, 72, 76, 80, 85, 93, 101, 110, 110, 114, 126, 165, 193, 199, 200, 216, 218, 222, 228, 230, 250, 257, 262, 270, 301, 307, 310, 314, 332, 335, 346, 350, 365, 376, 399, 411, 429, 450, 455, 460, 463, 479, 484, 484, 489, 502, 520, 530, 530, 532, 553, 555, 567, 581, 585, 600, 610, 637, 640, 660, 663, 672, 735, 739, 761, 796, 942, 953, 960, 966, 971, 980, 982, 996, 1014, 1037, 1044, 1050, 1052, 1053, 1059, 1063, 1108, 1150], "L": [67, 67, 78, 78, 97, 97, 124, 124, 154, 154, 169, 169, 183, 183, 186, 186, 200, 200, 233, 233, 242, 242, 265, 265, 286, 286, 309, 309, 323, 323, 385, 385, 397, 397, 400, 400, 418, 418, 441, 441, 482, 482, 488, 488, 499, 499, 519, 519, 534, 534, 560, 560, 562, 562, 596, 596, 626, 626, 644, 644, 672, 672, 738, 738, 777, 777, 950, 950, 960, 960, 963, 963, 1010, 1010, 1025, 1025, 1034, 1034, 1058, 1058, 1062, 1062, 1132, 1132], "A": [70, 70, 70, 70, 82, 82, 128, 128, 128, 128, 174, 174, 183, 183, 183, 183, 200, 200, 242, 242, 242, 242, 276, 276, 276, 276, 300, 300, 373, 373, 378, 378, 378, 378, 417, 417, 417, 417, 437, 437, 480, 480, 480, 480, 498, 498, 498, 498, 519, 519, 571, 571, 578, 578, 607, 607, 607, 607, 624, 624, 698, 698, 756, 756, 756, 756, 951, 951, 951, 951, 962, 962, 1022, 1022, 1022, 1022, 1030, 1030, 1030, 1030, 1065, 1065, 1163, 1163]}, "dispersion_cm-1": {"(ζ, 0, 0)": {"ζ = 0": [0, 0, 0, 78, 84, 84, 86, 110, 110, 121, 143, 172, 173, 173, 208, 208, 222, 225, 238, 238, 256, 256, 278, 278, 295, 303, 304, 306, 306, 345, 367, 387, 392, 401, 401, 416, 432, 436, 457, 457, 462, 464, 467, 477, 477, 490, 497, 509, 519, 519, 564, 568, 571, 580, 583, 602, 627, 635, 635, 646, 647, 716, 747, 749, 763, 813, 939, 958, 960, 963, 980, 980, 991, 998, 1016, 1021, 1026, 1033, 1043, 1043, 1045, 1097, 1100, 1177], "ζ = 1/4*": [51, 63, 68, 82, 82, 84, 98, 110, 117, 125, 147, 156, 166, 183, 183, 200, 213, 223, 226, 241, 258, 270, 274, 278, 297, 306, 311, 320, 328, 338, 359, 363, 364, 367, 399, 413, 448, 450, 457, 463, 464, 472, 478, 481, 483, 499, 503, 512, 523, 526, 550, 568, 569, 574, 597, 599, 609, 636, 644, 655, 662, 681, 744, 749, 758, 805, 941, 957, 960, 964, 979, 980, 981, 997, 1015, 1030, 1037, 1039, 1043, 1047, 1054, 1084, 1106, 1163], "ζ = 1/2": [38, 72, 76, 80, 85, 93, 101, 110, 110, 114, 126, 165, 193, 199, 200, 216, 218, 222, 228, 230, 250, 257, 262, 270, 301, 307, 310, 314, 332, 335, 346, 350, 365, 376, 399, 411, 429, 450, 455, 460, 463, 479, 484, 484, 489, 502, 520, 530, 530, 532, 553, 555, 567, 581, 585, 600, 610, 637, 640, 660, 663, 672, 735, 739, 761, 796, 942, 953, 960, 966, 971, 980, 982, 996, 1014, 1037, 1044, 1050, 1052, 1053, 1059, 1063, 1108, 1150]}, "(ζ, ζ, 0)": {"ζ = 0": [0, 0, 0, 78, 84, 84, 86, 110, 110, 121, 143, 172, 173, 173, 208, 208, 222, 225, 238, 238, 256, 256, 278, 278, 295, 303, 304, 306, 306, 345, 367, 387, 392, 401, 401, 416, 432, 436, 457, 457, 462, 464, 467, 477, 477, 490, 497, 509, 519, 519, 564, 568, 571, 580, 583, 602, 627, 635, 635, 646, 647, 716, 747, 749, 763, 813, 939, 958, 960, 963, 980, 980, 991, 998, 1016, 1021, 1026, 1033, 1043, 1043, 1045, 1097, 1100, 1177], "ζ = 1/3*": [38, 69, 80, 89, 91, 98, 100, 101, 110, 124, 129, 167, 196, 197, 199, 208, 210, 214, 227, 253, 253, 254, 254, 271, 277, 292, 328, 334, 338, 342, 346, 358, 359, 366, 380, 407, 430, 447, 450, 464, 478, 484, 488, 492, 503, 503, 505, 510, 526, 544, 553, 554, 566, 578, 581, 610, 618, 628, 636, 658, 660, 690, 735, 746, 754, 782, 937, 947, 959, 963, 979, 981, 984, 996, 1034, 1038, 1039, 1046, 1050, 1051, 1066, 1068, 1098, 1148], "ζ = 1/2": [38, 72, 76, 80, 85, 93, 101, 110, 110, 114, 126, 165, 193, 199, 200, 216, 218, 222, 228, 230, 250, 257, 262, 270, 301, 307, 310, 314, 332, 335, 346, 350, 365, 376, 399, 411, 429, 450, 455, 460, 463, 479, 484, 484, 489, 502, 520, 530, 530, 532, 553, 555, 567, 581, 585, 600, 610, 637, 640, 660, 663, 672, 735, 739, 761, 796, 942, 953, 960, 966, 971, 980, 982, 996, 1014, 1037, 1044, 1050, 1052, 1053, 1059, 1063, 1108, 1150]}, "(0, 0, ζ)": {"ζ = 0": [0, 0, 0, 84, 84, 86, 97, 110, 110, 121, 121, 172, 172, 173, 208, 208, 222, 225, 238, 238, 256, 256, 278, 278, 295, 303, 303, 306, 306, 345, 367, 392, 401, 401, 416, 416, 418, 436, 457, 457, 462, 462, 464, 477, 477, 490, 490, 519, 519, 559, 564, 568, 568, 571, 580, 583, 627, 635, 635, 647, 654, 716, 747, 747, 763, 763, 939, 939, 960, 963, 980, 980, 991, 991, 1021, 1021, 1033, 1033, 1043, 1043, 1045, 1097, 1139, 1177], "ζ = 1/4*": [39, 39, 66, 82, 82, 85, 116, 116, 116, 138, 138, 158, 158, 180, 205, 205, 207, 225, 239, 239, 253, 253, 277, 277, 280, 280, 296, 325, 339, 339, 365, 385, 401, 401, 414, 414, 425, 434, 434, 444, 476, 476, 478, 478, 480, 490, 490, 510, 510, 549, 566, 574, 579, 580, 582, 582, 626, 627, 627, 630, 677, 712, 750, 750, 761, 761, 942, 942, 960, 963, 966, 966, 1007, 1007, 1022, 1022, 1032, 1032, 1039, 1039, 1050, 1085, 1148, 1173], "ζ = 1/2": [70, 70, 70, 70, 82, 82, 128, 128, 128, 128, 174, 174, 183, 183, 183, 183, 200, 200, 242, 242, 242, 242, 276, 276, 276, 276, 300, 300, 373, 373, 378, 378, 378, 378, 417, 417, 417, 417, 437, 437, 480, 480, 480, 480, 498, 498, 498, 498, 519, 519, 571, 571, 578, 578, 607, 607, 607, 607, 624, 624, 698, 698, 756, 756, 756, 756, 951, 951, 951, 951, 962, 962, 1022, 1022, 1022, 1022, 1030, 1030, 1030, 1030, 1065, 1065, 1163, 1163]}}, "density_of_states": {"bin_width_cm-1": 100, "percent_of_modes": [7, 11, 12, 11, 13, 12, 8, 5, 0, 8, 11, 2]}, "mean_frequency_cm-1": 520, "mean_frequency_by_element_cm-1": {"Ba": 90, "Si": 578, "O": 541}, "debye_temperature_of_the_mean_frequency_K": 997, "widest_gap_cm-1": 124, "branch_groups": [{"branches": 62, "range_cm-1": [0, 716], "kinetic_energy_percent": {"O": 63, "Si": 27}}, {"branches": 4, "range_cm-1": [735, 813], "kinetic_energy_percent": {"Si": 60, "O": 40}}, {"branches": 18, "range_cm-1": [937, 1177], "kinetic_energy_percent": {"O": 73, "Si": 27}}], "zero_point_energy_meV_per_atom": 96.6, "vibrational_free_energy_meV_per_atom": {"50 K": 96, "100 K": 95, "200 K": 89, "298 K": 77, "600 K": 10, "1000 K": -130}, "vibrational_entropy_J_per_K_mol_atoms": {"50 K": 1.0, "100 K": 3.5, "200 K": 9.2, "298 K": 14.5, "600 K": 27.5, "1000 K": 39.0}, "isochoric_heat_capacity_J_per_K_mol_atoms": {"50 K": 2.1, "100 K": 5.4, "200 K": 11.3, "298 K": 15.4, "600 K": 21.3, "1000 K": 23.5}, "isochoric_specific_heat_at_298_K_J_per_g_K": 0.549, "mean_on_site_force_constant_N_per_m": {"Ba": 84, "Si": 691, "O": 368}, "rms_displacement_along_one_axis_at_298_K_Å": {"Ba": 0.093, "Si": 0.059, "O": 0.083}, "rms_displacement_along_one_axis_at_0_K_Å": {"Ba": 0.039, "Si": 0.039, "O": 0.055}, "rms_displacement_by_axis_at_298_K_Å": {"Ba": {"c": 0.11, "perpendicular to c": 0.083}, "Si": {"c": 0.059, "perpendicular to c": 0.058}, "O": {"c": 0.09, "perpendicular to c": 0.079}}}, "ground_state": {"method": "r²SCAN", "program": "dft", "energy_above_hull_meV_per_atom": 9, "magnetic_order": "none"}, "notes_on_the_results": {"notes": ["The optical frequencies at Γ are without the shift of the longitudinal modes, which takes none above the highest.", "The zone's boundary is listed only where a wave doubles the cell. The softest mode there has 72% of its kinetic energy on Ba and 25% on O, and moves the atoms mostly along c. Ba moves furthest."]}, "run_times": {"this_property": ["r²SCAN single point (28 atoms, 48 k-points): 26 s on 4 vCPUs (AMD EPYC).", "r²SCAN single point, 71 runs: from 8 s (28 atoms, 48 k-points) to 23 s (56 atoms, 24 k-points) on 16 vCPUs, summing to 21 min.", "r²SCAN DFPT permittivity and Born charges with their ground state (28 atoms, 48 k-points, further k-points of its own for the field's response): 20 s on 16 vCPUs (AMD EPYC).", "phonopy, phonon spectrum and thermal properties from given force constants (28 atoms): 6 s on 4 vCPUs (AMD EPYC).", "phonopy, phonon density of states from given force constants (28 atoms): 3 s on 4 vCPUs (AMD EPYC).", "phonopy, phonon dispersion from given force constants (28 atoms): 2 s on 4 vCPUs (AMD EPYC).", "Together these used 5.6 vCPU-hours."]}}